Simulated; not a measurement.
{"formula": "KAc(CN2)2", "space_group": "I422", "property": "electric field gradients and quadrupole couplings", "method": {"name": "r²SCAN", "program": "dft", "known_error": "In our tests on 74 crystals, 83 quadrupole couplings of various elements lay typically 10% from the measured ones, and within 25% four times in five, though small ones can be far off."}, "notes": ["The gradients are for atoms at rest. Vzz is the tensor's principal value of largest size. A coupling is the size of eQVzz/h, for the isotope's tabulated quadrupole moment Q (Stone, IAEA, INDC(NDS)-0833, 2021).", "We haven't compared a gradient at Ac with measurement, so the known error doesn't cover it.", "The values leave out spin–orbit coupling.", "The remaining notes are on the crystal's structure and ground state.", "The gap in r²SCAN is typically 20 to 30% too narrow, by our tests."], "structure": {"cell": {"a": 5.878, "c": 6.761}, "sites": [["K", "2a", 0, 0, 0], ["Ac", "2b", 0, 0, 0.5], ["C", "4d", 0, 0.5, 0.25], ["N", "8j", 0.148, 0.648, 0.25]], "relaxed_in": "r²SCAN", "starting_structure": "a calculated one from the Alexandria database"}, "values": {"sites": {"K": {"Vzz_1e21_V_per_m2": 2.27, "asymmetry": 0.0, "isotope": "39K", "quadrupole_coupling_size_MHz": 3.32, "highest_NQR_line_MHz": 1.66}, "Ac": {"Vzz_1e21_V_per_m2": 2.02, "asymmetry": 0.0}, "C": {"Vzz_1e21_V_per_m2": -4.22, "asymmetry": 0.0}, "N": {"Vzz_1e21_V_per_m2": 0.91, "asymmetry": 0.75, "Vzz_axis": "at right angles to c (towards a neighbouring C)", "isotope": "14N", "quadrupole_coupling_size_MHz": 0.448, "highest_NQR_line_MHz": 0.42}}}, "ground_state": {"method": "r²SCAN", "program": "dft", "energy_above_hull_meV_per_atom": 9, "magnetic_order": "none"}, "notes_on_the_results": {"notes": ["By Löwdin's projections, N's p orbital along the axis of Vzz holds 1.33 electrons, and the two across it 1.39 each on average. These counts move charge from anions to cations, so they compare only between sites with like neighbours, and to about 0.03 electron. In our tests an imbalance of under 0.2 electron followed the gradient poorly."]}, "run_times": {"this_property": ["r²SCAN single point with electric field gradients (8 atoms, 7×7×7 k-mesh): 12 s on 4 vCPUs (Intel Xeon).", "r²SCAN single point (8 atoms, 7×7×7 k-mesh): 17 s on 4 vCPUs (Intel Xeon).", "Together these used 1.9 vCPU-minutes."]}}